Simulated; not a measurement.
{"formula": "La6Rh2C", "space_group": "P2_1/c", "property": "relaxed structure and formation energy", "method": {"name": "r²SCAN", "program": "dft", "known_error": "On alloys and other crystals with few anions or none in our tests, it missed measured formation enthalpies by 0.05 eV per atom and volumes by 1.5% on average. Its competing phases and elements may have used any of our builds. Put on one zero, their energies agreed within 0.13 meV per atom in nine of ten, but about one magnetic run in fifty ended in another state."}, "notes": ["The hull is built from a list of measured and predicted phases of these elements, in the same method. Most of those were relaxed by a learned potential and then loosely by DFT, which in a few left the potential's cell as it was.", "In our tests the cohesive energies of 22 transition metals missed by 0.4 eV per atom on average, and a compound carries its elements' errors in proportion.", "The states at the Fermi level are averaged over about 0.1 eV.", "A label such as La1 counts that element's sites, in the structure's order.", "The formation energy is relative to double hcp La, fcc Rh and graphite.", "Our list of phases has no other structure of this formula, so none was compared."], "structure": {"cell": {"a": 6.894, "b": 7.321, "c": 12.198, "beta": 124.22}, "sites": [["La", "4e", 0.1195, 0.0631, 0.2396], ["La", "4e", 0.2333, 0.6882, 0.0637], ["La", "4e", 0.3789, 0.1677, 0.0632], ["Rh", "4e", 0.2945, 0.0975, 0.7534], ["C", "2a", 0, 0, 0]], "relaxed_in": "r²SCAN", "before_relaxation": {"source": "a calculated one from the Alexandria database", "space_group": "P2_1/c", "cell": {"a": 6.766, "b": 7.438, "c": 12.167, "beta": 123.59}, "sites": [["La", "4e", 0.1103, 0.0507, 0.2388], ["La", "4e", 0.2313, 0.6904, 0.0633], ["La", "4e", 0.3811, 0.1675, 0.065], ["Rh", "4e", 0.299, 0.1051, 0.75], ["C", "2a", 0, 0, 0]]}}, "values": {"formation_energy_eV_per_atom": -0.452, "energy_above_hull_meV_per_atom": 39, "cohesive_energy_eV_per_atom": 5.13, "band_gap_eV": 0.0, "states_at_fermi_level_per_eV_per_atom": 1.04, "unenhanced_sommerfeld_coefficient_mJ_per_K2_per_mol_of_atoms": 2.44, "density_g_per_cm3": 6.86, "volume_Å3_per_atom": 28.28, "magnetic_order": "none", "dimensions_of_bonding": 3, "is_polar": false, "nearest_neighbours_Å": {"La–C": 2.58, "La–Rh": 2.73}, "neighbours": {"La1": "1 C at 2.59 Å, 2 Rh at 2.73 and 3.13 Å and 10 La at 3.57 to 4.10 Å", "La2": "1 C at 2.65 Å, 3 Rh (1 at 2.97, 1 at 3.14 and 1 at 3.58 Å) and 10 La at 3.58 to 4.02 Å", "La3": "1 C at 2.58 Å, 3 Rh (1 at 2.86, 1 at 3.19 and 1 at 3.52 Å) and 9 La at 3.57 to 3.94 Å", "Rh": "8 La at 2.73 to 3.58 Å", "C": "6 La (2 at 2.58, 2 at 2.59 and 2 at 2.65 Å) [CLa₆ octahedron, angles 86 to 94°]"}, "lowest_mixture_of_other_formulas": [{"formula": "La7Rh3", "space_group": "P6_3mc", "share_of_atoms": 0.741, "formation_energy_eV_per_atom": -0.572, "structure_is_from": "the Materials Project"}, {"formula": "LaC", "space_group": "P-1", "share_of_atoms": 0.148, "formation_energy_eV_per_atom": -0.287, "structure_is_from": "Alexandria"}, {"formula": "La2C", "space_group": "R-3m", "share_of_atoms": 0.111, "formation_energy_eV_per_atom": -0.223, "structure_is_by_analogy": true}], "energy_above_that_mixture_meV_per_atom": 39}, "notes_on_the_results": {"notes": ["DFT reaches this structure both by itself and after a learned potential has taken the relaxation's first steps. No distortion of lower symmetry was looked for, except any that an order of spins or orbitals brings, so the crystal may be unstable against one.", "No lower state came from starting with parallel or opposed spins."]}, "run_times": {"relaxation_and_ground_state": ["The learned potential PET-MAD, first guess at the structure, which DFT may not use (18 atoms): 10 s on 4 vCPUs (AMD EPYC).", "r²SCAN single point, 2 runs (18 atoms, 24 k-points, spin-polarised): 3.0 to 3.6 min each on 4 vCPUs (Intel Xeon).", "r²SCAN single point, 22 runs (18 atoms): from 14 s (72 k-points, light settings) to 2.1 min (72 k-points, spin-polarised, light settings) on 16 vCPUs, summing to 20 min.", "r²SCAN relaxation, 3 runs (18 atoms): from 18 s (36 k-points, 9 steps) to 1.8 min (90 k-points, 11 steps) on 16 vCPUs, summing to 2.6 min.", "r²SCAN single point with band energies (18 atoms, 96 k-points, bands at 160 k-points): 25 s on 16 vCPUs (AMD EPYC).", "Together these used 6.6 vCPU-hours."]}}